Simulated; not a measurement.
{"formula": "Zr2NiPdAu2In2", "space_group": "P-4m2", "property": "orbital make-up of the electronic states", "method": {"name": "r²SCAN, with Löwdin's projections of the states", "program": "our DFT code", "known_error": "In our tests on 61 crystals, our DFT code and VASP agreed within 0.05 eV on a centre and 1 point on a share nine times in ten, but another choice of orbitals often changes a share by 10 to 60% of itself, and typically moves a centre by 0.1 eV, or by 0.3 for an early metal's d and 0.7 for a metal's p."}, "notes": ["Our DFT code projects the states on free atoms' orbitals, made orthogonal by Löwdin's method, and our own script averages over energy, so counts and shares are approximate.", "A shell's centre is the mean energy of the middle 80% of its filled states, over all its element's atoms, and its marks are the means around their 10% and 90% points. Its count includes its share of the bonds, so a formally empty shell has one too.", "Energies are from the Fermi level, and states are counted down to −12 eV, or −17 for Zr 4d, In 5s and In 5p. A shell may have gaps between its marks, so its centre is a mean and needn't be a level. Weight in a distant band can pull a mark far out, and the centre too.", "Densities of states are of both spins, and are converged to about 5%, except beside narrow peaks and in dips. Those at the Fermi level are averaged over about 0.1 eV, so beside a steep edge they take in its tail.", "The rest of the states lies in shells that aren't named, such as most elements' outer s, or in no orbital, as between the atoms. Most metals' empty p shells aren't projected on, so their neighbours' counts and shares take in part of that weight.", "These states are calculated without spin–orbit coupling, which would split Au 5d and In 5p."], "values": {"filled_shells": {"Zr 4d": {"electrons_per_atom": 3.1, "centre_eV": -2.64, "lower_mark_eV": -6.2, "upper_mark_eV": -0.3}, "Ni 3d": {"electrons_per_atom": 8.9, "centre_eV": -1.52, "lower_mark_eV": -2.3, "upper_mark_eV": -0.7}, "Pd 4d": {"electrons_per_atom": 9.3, "centre_eV": -3.19, "lower_mark_eV": -4.6, "upper_mark_eV": -1.8}, "Au 5d": {"electrons_per_atom": 9.5, "centre_eV": -5.48, "lower_mark_eV": -6.3, "upper_mark_eV": -3.9}, "In 5s": {"electrons_per_atom": 1.2, "centre_eV": -6.6, "lower_mark_eV": -8.6, "upper_mark_eV": -2.3}, "In 5p": {"electrons_per_atom": 2.6, "centre_eV": -3.35, "lower_mark_eV": -6.4, "upper_mark_eV": -0.6}}, "states_at_the_fermi_level_per_eV_per_atom": 0.44, "mean_states_per_eV_per_atom_in_ranges_from_the_fermi_level": {"−1.5 to 0 eV": 0.71, "−0.3 to 0 eV": 0.62, "0 to 0.3 eV": 0.34, "0 to 1.5 eV": 0.41}, "shares_at_the_fermi_level_percent": {"Zr 4d": 45, "Ni 3d": 17, "In 5p": 17, "Au 5d": 6, "Pd 4d": 6, "In 5s": 1, "the rest": 8}, "states_at_the_fermi_level_per_eV_per_atom_of_its_element": {"Zr 4d": 0.79, "Ni 3d": 0.61, "Pd 4d": 0.2, "Au 5d": 0.11, "In 5s": 0.021, "In 5p": 0.29}}, "structure": {"cell": {"a": 4.643, "c": 6.701}, "sites": [["Zr", "2g", 0, 0.5, 0.241], ["Ni", "1a", 0, 0, 0], ["Pd", "1c", 0.5, 0.5, 0.5], ["Au", "1b", 0.5, 0.5, 0], ["Au", "1d", 0, 0, 0.5], ["In", "2g", 0, 0.5, 0.7538]], "relaxed_in": "r²SCAN", "starting_structure": "a calculated one from the Open Quantum Materials Database"}, "ground_state": {"method": "r²SCAN", "program": "our DFT code", "energy_above_hull_meV_per_atom": 74, "magnetic_order": "none"}, "notes_on_the_results": {"notes": ["Within 1.5 eV of the Fermi level the density of states, per eV and atom and averaged over about 0.1 eV, is highest (1.40) at the lower end of that range. Within 1.5 eV of the Fermi level it is lowest (0.27) at +0.45 eV."]}, "run_times": {"this_property": ["Our DFT code, r²SCAN single point with density of states (8 atoms, 384 k-points, 1,960-point k-mesh for the density of states): 32 s on 16 vCPUs (AMD EPYC)."]}}